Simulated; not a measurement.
{"formula": "NiInAtO6", "space_group": "P4_2nm", "property": "magnetic ground state among collinear orders", "method": {"name": "r²SCAN+U (U = 2.4 eV on Ni)", "program": "dft", "known_error": "On oxides and halides with a U in our tests, it told rightly whether a magnet has a net moment or is an antiferromagnet in 158 of 184, missed measured ordered moments by 0.3 μB on average, and gave an order to 10 of 11 that really have none."}, "notes": ["The moments are spins alone, and a site's is that within a sphere whose radius is about 0.4 of its atom's shortest bond.", "A label such as O1 counts that element's sites, in the structure's order.", "The values with spin–orbit coupling rest on a further run, with no atom moved and the spins started along c. All the others leave it out.", "Nearly all the compounds of At from which the hull is built are copies of like elements' compounds, so a missing competing phase is likelier than usual.", "Spin–orbit coupling, left out unless a result names it, is strong in At. In our r²SCAN tests it raised four astatides' formation energies by 0.2 eV per At atom, lowered KAtF₄'s by as much, and narrowed the astatides' gaps by up to 0.9 eV.", "In our tests on oxides of divalent Mn or Ni, the gap in r²SCAN with a U was mostly too narrow, by up to 1.8 eV."], "caution": "Some of these results are doubtful; see the notes after them.", "structure": {"cell": {"a": 4.794, "c": 9.575}, "sites": [["Ni", "2a", 0, 0, 0], ["In", "2a", 0, 0, 0.3313], ["At", "2a", 0, 0, 0.6663], ["O", "4c", 0.1862, 0.1862, 0.8304], ["O", "4c", 0.198, 0.198, 0.5094], ["O", "4c", 0.203, 0.203, 0.1609]], "relaxed_in": "r²SCAN+U (U = 2.4 eV on Ni)", "starting_structure": "a guess, made by putting other elements into another crystal's structure, with its cell estimated from like compounds, by learned potentials and a fit to DFT's volumes"}, "values": {"magnetic_order": "antiferromagnetic", "kind_of_order_is_decided_in_this_method": true, "net_moment_μB_per_formula_unit": 0.0, "site_moments_μB": {"Ni": [1.67, -1.67], "O1": [0.03, -0.03]}, "with_spin_orbit": {"sizes_of_spin_moments_μB": {"Ni": 1.67}}, "without_it_on_the_same_k_points": {"sizes_of_spin_moments_μB": {"Ni": 1.67}}, "list_of_orders": [{"order": "the ground state's order (spins opposed in half of the Ni–Ni pairs at 4.80 Å and half at 5.87 Å)", "energy_meV_per_magnetic_atom": -14.6}, {"order": "spins opposed in all of the Ni–Ni pairs at 4.80 Å and half at 5.87 Å", "energy_meV_per_magnetic_atom": -1.6}, {"order": "parallel spins", "energy_meV_per_magnetic_atom": 0}, {"order": "spins opposed in none of the Ni–Ni pairs at 4.80 Å and half at 5.87 Å", "energy_meV_per_magnetic_atom": 2.7}]}, "ground_state": {"method": "r²SCAN+U", "program": "dft", "energy_above_hull_meV_per_atom": 82}, "notes_on_the_results": {"notes": ["By their coarse meshes of k-points, the list's energies can be several meV off.", "Spins are opposed in half of the Ni–Ni pairs at 4.79 Å and in half at 5.87 Å. The spins form (100) layers 2.4 Å apart, two up and two down.", "This is the lowest state found from eight collinear starts. The list's distances and energies, per Ni, are from rougher runs with fewer k-points, on the structure relaxed from parallel spins. With the two compared states relaxed and with the full k-points, this state lies 16.0 meV per Ni below parallel spins. The list leaves out further states, from +5.8 up.", "The electrons with a U may settle in several states, and this is the lowest that a search found in this cell.", "The ground state's band edges weren't searched for again with spin–orbit coupling, so its gap with that may be too wide."]}}